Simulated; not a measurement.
{"formula": "Ba2Mg4In3Ga", "space_group": "P-4m2", "property": "orbital make-up of the electronic states", "method": {"name": "r²SCAN, with Löwdin's projections of the states", "program": "our DFT code", "known_error": "In our tests on 61 crystals, our DFT code and VASP agreed within 0.05 eV on a centre and 1 point on a share nine times in ten, but another choice of orbitals often changes a share by 10 to 60% of itself, and typically moves a centre by 0.1 eV, or by 0.3 for an early metal's d and 0.7 for a metal's p."}, "notes": ["Our DFT code projects the states on free atoms' orbitals, made orthogonal by Löwdin's method, and our own script averages over energy, so counts and shares are approximate.", "A shell's centre is the mean energy of the middle 80% of its filled states, over all its element's atoms, and its marks are the means around their 10% and 90% points. Its count includes its share of the bonds, so a formally empty shell has one too.", "Energies are from the Fermi level, and states are counted down to −17 eV. A shell may have gaps between its marks, so its centre is a mean and needn't be a level. Weight in a distant band can pull a mark far out, and the centre too.", "Densities of states are of both spins, and are converged to about 5%, except beside narrow peaks and in dips. Those at the Fermi level are averaged over about 0.1 eV, so beside a steep edge they take in its tail.", "The rest of the states lies in shells that aren't named, such as most elements' outer s, or in no orbital, as between the atoms. Most metals' empty p shells aren't projected on, so their neighbours' counts and shares take in part of that weight.", "The empty d shell of Ba is projected on for the shares, and not for the counts.", "The d shell of Ba is wide enough to take in part of the neighbours' states, so its weight at the Fermi level can be too high.", "These states are calculated without spin–orbit coupling, which would split Ba 5p and In 5p."], "values": {"filled_shells": {"Ba 5p": {"electrons_per_atom": 6.0, "centre_eV": -13.71, "lower_mark_eV": -13.8, "upper_mark_eV": -13.6}, "In 5s": {"electrons_per_atom": 1.6, "centre_eV": -5.29, "lower_mark_eV": -6.7, "upper_mark_eV": -2.2}, "In 5p": {"electrons_per_atom": 3.3, "centre_eV": -1.4, "lower_mark_eV": -4.0, "upper_mark_eV": -0.2}, "Ga 4s": {"electrons_per_atom": 1.6, "centre_eV": -5.59, "lower_mark_eV": -7.4, "upper_mark_eV": -2.2}, "Ga 4p": {"electrons_per_atom": 2.8, "centre_eV": -1.64, "lower_mark_eV": -5.1, "upper_mark_eV": -0.3}}, "states_at_the_fermi_level_per_eV_per_atom": 0.57, "mean_states_per_eV_per_atom_in_ranges_from_the_fermi_level": {"−1.5 to 0 eV": 0.62, "−0.3 to 0 eV": 0.67, "0 to 0.3 eV": 0.5, "0 to 1.5 eV": 0.32}, "shares_at_the_fermi_level_percent": {"In 5p": 50, "Ba 5d": 26, "Ga 4p": 12, "In 5s": 2, "Ga 4s": 1, "the rest": 8}, "states_at_the_fermi_level_per_eV_per_atom_of_its_element": {"Ba 5d": 0.75, "In 5s": 0.036, "In 5p": 0.95, "Ga 4s": 0.062, "Ga 4p": 0.69}}, "structure": {"cell": {"a": 4.872, "c": 12.26}, "sites": [["Ba", "2g", 0, 0.5, 0.2561], ["Mg", "1a", 0, 0, 0], ["Mg", "1b", 0.5, 0.5, 0], ["Mg", "2g", 0, 0.5, 0.6258], ["In", "1c", 0.5, 0.5, 0.5], ["In", "2g", 0, 0.5, 0.8632], ["Ga", "1d", 0, 0, 0.5]], "relaxed_in": "r²SCAN", "starting_structure": "a calculated one from the Alexandria database"}, "ground_state": {"method": "r²SCAN", "program": "our DFT code", "energy_above_hull_meV_per_atom": 67, "magnetic_order": "none"}, "notes_on_the_results": {"notes": ["Within 1.5 eV of the Fermi level the density of states, per eV and atom and averaged over about 0.1 eV, is highest (0.87) at −0.65 eV. It stays above half of that from −1.43 to +0.42 eV. Within 1.5 eV of the Fermi level it is lowest (0.12) at +1.00 eV."]}, "run_times": {"this_property": ["Our DFT code, r²SCAN single point with density of states, 2 runs (10 atoms, 147 k-points, 1,176-point k-mesh for the density of states): 22 to 32 s each on 16 vCPUs (AMD EPYC).", "Of these, the runs added for the analysis of the shells (methods run: r²SCAN) used 5.9 vCPU-minutes.", "Of these, the runs added for the analysis of the Fermi level (methods run: r²SCAN) used 8.5 vCPU-minutes.", "A calculation may also rest on runs that weren't added for it."]}}